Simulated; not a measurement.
{"formula": "MgCd4S5", "space_group": "R3m", "property": "point defect", "of": {"defect": "In on Cd's site", "site": ["Cd", "3a", 0, 0, 0.7991]}, "method": {"name": "r²SCAN+rVV10 supercell at one k-point, searched from several starting structures in PBEsol, corrected for its size, and set against HSE06's band edges", "program": "VASP 6.6.1, with our DFT code for the band edges and the permittivity, and pydefect 0.10.1 for the correction", "known_error": "Twenty donors' levels were 0.15 eV from measured ones on average, but the seven deeper than 0.1 eV were 0.4 off and the worst 1.4; formation energies were 0.5 eV off for Schottky and Frenkel pairs, nearly all in halides, and a like calculation of neutral oxygen vacancies was 0.8 eV off."}, "notes": ["Only the nearest neighbours are listed, so longer bonds may be left out.", "The remaining notes are on the crystal's structure and ground state.", "The gap in r²SCAN+rVV10 is typically 20 to 30% too narrow, by our tests."], "caution": "Some of these results are doubtful; see the notes after them.", "values": {"host_band_gap_eV": 2.39, "stable_charges": [1, 0], "transition_levels": [{"charges": "+1/0", "above_valence_band_eV": 2.35, "below_conduction_band_eV": 0.04, "kind": "shallow donor"}], "formation_energy_with_fermi_level_at_valence_band_top_eV": {"+1": -1.68, "0": 0.67}, "formation_energy_with_fermi_level_in_mid_gap_eV": -0.48, "growth_for_these_energies": {"favours_the_defect": "most", "chemical_potentials_from_elements_at_0_K_eV": {"In": 0.0, "Cd": -0.16}, "in_equilibrium_with": ["the phases into which the crystal would decompose, in its place", "solid MgS from the Materials Project", "solid InS from the Materials Project"]}}, "structure": {"cell": {"a": 4.108, "c": 50.325}, "sites": [["Mg", "3a", 0, 0, 0], ["Cd", "3a", 0, 0, 0.2], ["Cd", "3a", 0, 0, 0.398], ["Cd", "3a", 0, 0, 0.6008], ["Cd", "3a", 0, 0, 0.7991], ["S", "3a", 0, 0, 0.1497], ["S", "3a", 0, 0, 0.3476], ["S", "3a", 0, 0, 0.5506], ["S", "3a", 0, 0, 0.7488], ["S", "3a", 0, 0, 0.9515]], "relaxed_in": "r²SCAN+rVV10", "starting_structure": "a calculated one from the Alexandria database"}, "ground_state": {"method": "r²SCAN+rVV10", "program": "our DFT code", "energy_above_hull_meV_per_atom": 16, "magnetic_order": "none"}, "notes_on_the_results": {"notes": ["Charges from +1 to −1 were calculated, in a supercell of 70 atoms whose images lie 10.9 Å apart. There, at one mean-value k-point, away from Γ, VASP relaxed ten defect structures with PBEsol, and then, with r²SCAN+rVV10, the best at each charge that the defect held. A relaxation stops, often at its first step in the second functional, once it is predicted to gain under 4 meV more in the first or 8 meV in the second, and that gain is counted. One that runs out of steps may have up to 50 meV left. The size correction (after Kumagai and Oba) uses a static permittivity of 8.2 to 8.3 by axis. Of three sites it is on the one that is lowest at a charge of +1, by 0.00 and 0.05 eV in PBEsol. Its other charges were started only there, and on another site its levels may differ. Of the four sites that Cd has, only three were calculated.", "Aligned by the mean electrostatic potential, HSE06's valence-band top lies 0.38 eV below r²SCAN+rVV10's, and its conduction-band bottom 0.24 eV above r²SCAN+rVV10's, whose gap is 1.77 eV with the supercell's settings. Unless it is said below, a deep level stays put while those edges move, so its depth changes by that edge's shift.", "The level (+1/0) is shallow: no deeper state of its electron was found by a search that began in PBEsol, and a hydrogen-like model with a calculated band mass of 0.19 free-electron masses binds it by roughly 0.038 eV.", "At a charge of +1, it has 4 S at 2.46 Å, where Cd had 4 S at 2.53 Å.", "These energies put the crystal 16 meV per atom above its competing phases of other formulas, which is within the functional's error, so it is taken as level with them, which narrows the chemical potentials' range or fixes them.", "These numbers aren't settled, and are only for information. With the Fermi level at the valence-band top, the formation energy came out at 3.84 eV at a charge of −1.", "With the Fermi level less than 1.68 eV above the valence-band top its energy is below zero, so it would form until it had pushed the Fermi level back."]}, "run_times": {"this_property": ["Our DFT code, r²SCAN single point, 2 runs (10 atoms): 7 s (49 k-points) and 14 s (196 k-points) on 4 vCPUs (AMD EPYC).", "Our DFT code, r²SCAN single point with band energies, 3 runs (10 atoms): from 8 s (49 k-points, bands at 3 k-points) to 14 s (49 k-points, bands at 28 k-points) on 4 vCPUs (AMD EPYC), summing to 35 s.", "Our DFT code, HSE06 single point (10 atoms, 49 k-points): 30 s on 16 vCPUs (AMD EPYC).", "Our DFT code, r²SCAN DFPT Γ-point phonons, permittivity and Born charges with their ground state (10 atoms, 100 k-points, further k-points of its own for the field's response): 67 s on 16 vCPUs (AMD EPYC).", "pydefect, finite-size charge corrections, 16 runs: 2 to 4 s each on 4 vCPUs, summing to 40 s.", "Its runs, timed or not, include those on the perfect crystal, and any on an element, but not those behind its hull of competing phases."]}}